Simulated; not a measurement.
{"formula": "Na2Cu(SO4)2·2H2O", "space_group": "P2_1/c", "property": "surface energy and band edges", "of": {"face": "(0 0 1)", "termination": "NaO (out of NaOH), with H (out of NaOH) at 0.36 Å and O at 0.62 Å beneath it as cut"}, "method": {"name": "r²SCAN on a slab", "program": "dft"}, "notes": ["The cut isn't flat, but goes round some atoms.", "The cut breaks 11.0 Na–O (2.38 to 2.52 Å) and 5.5 Cu–O (1.97 to 2.51 Å) bonds per nm², besides 2.8 H···O (1.74 Å) hydrogen bonds, for the two new faces together.", "The slab is bare and stoichiometric. A learned potential (PET-OMat) chose its cut and starting positions, from which r²SCAN relaxed it, with its middle held.", "The remaining notes are on the crystal's structure and ground state.", "r²SCAN can choose the wrong magnetic order, or give one to a crystal that really has none."], "caution": "Some of these results are doubtful; see the notes after them.", "values": {"surface_energy_J_per_m2": null, "ionisation_energy_eV": null, "electron_affinity_eV": null}, "structure": {"cell": {"a": 5.769, "b": 12.597, "c": 5.546, "beta": 109.02}, "sites": [["Na", "4e", 0.4288, 0.124, 0.7918], ["Cu", "2a", 0, 0, 0], ["H", "4e", 0.0688, 0.2006, 0.018], ["H", "4e", 0.2934, 0.1451, 0.2182], ["S", "4e", 0.2405, 0.6183, 0.0423], ["O", "4e", 0.0034, 0.6725, 0.9833], ["O", "4e", 0.1694, 0.1351, 0.049], ["O", "4e", 0.2355, 0.5422, 0.8304], ["O", "4e", 0.2973, 0.5578, 0.2825], ["O", "4e", 0.4417, 0.6941, 0.0574]], "relaxed_in": "r²SCAN", "starting_structure": "a measured one from the Crystallography Open Database", "slab": {"atoms": 114, "thickness_A": 15.7, "surface_cell": {"a": 5.77, "b": 12.6, "gamma": 90.0}}}, "ground_state": {"method": "r²SCAN", "program": "dft", "energy_above_hull_meV_per_atom": 0, "magnetic_order": "ferromagnetic", "kind_of_order_is_decided_in_this_method": false}, "notes_on_the_results": {"notes": ["The slab, or the cell that it's set against, may not have kept the crystal's state of spins and orbitals, since the slab has under a quarter of that cell's gap. So its figures are unreliable, and none is given as a value.", "The remaining notes are on the crystal's structure and ground state.", "The magnetic order is undecided, since the lowest states are too close to rank with confidence.", "Without a U, the gap in r²SCAN of a compound with moments on an open d shell can be several times too narrow."], "on_the_method": {"known_error": "None applies, since it gives no value."}}, "run_times": {"this_property": ["The learned potential PET-OMat, first guess at the structure, which DFT may not use (38 atoms): 12 s on 4 vCPUs (Intel Xeon).", "The learned potential PET-OMat, screening and relaxations of candidate slabs, 4 runs: from 4.4 min (at most 96 atoms, 1 face) to 16 min (at most 200 atoms, 11 faces) on 16 vCPUs (AMD EPYC), summing to 30 min.", "r²SCAN relaxation in a fixed cell, 6 runs (spin-polarised, cell with vacuum): from 3.3 min (38 atoms, 9 k-points, 8 steps) to 46 min (114 atoms, 8 k-points, 9 steps) on 16 vCPUs, summing to 2.4 h.", "r²SCAN single point, 12 runs (spin-polarised): from 36 s (38 atoms, 40 k-points) to 9.8 min (114 atoms, 15 k-points, cell with vacuum) on 16 vCPUs, summing to 38 min.", "r²SCAN single point with band energies, 4 runs (spin-polarised): from 24 s (38 atoms, 20 k-points, bands at 1 k-point) to 25 min (114 atoms, 15 k-points, bands at 18 k-points, cell with vacuum) on 16 vCPUs, summing to 45 min.", "HSE06 single point with band energies (38 atoms, 20 k-points, bands at 1 k-point, spin-polarised): 5.9 min on 16 vCPUs (Intel Xeon).", "HSE06 single point, 2 runs (spin-polarised, cell with vacuum): 19 min (38 atoms, 9 k-points) and 35 min (76 atoms, 3 k-points) on 16 vCPUs.", "HSE06 single point, unfinished (76 atoms, 6 k-points, spin-polarised, cell with vacuum): 6.7 h on 16 vCPUs (Intel Xeon).", "Together these used 192 vCPU-hours.", "These runs were for 3 cuts of its faces together."]}}